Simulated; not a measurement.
{"formula": "Mg5Al2", "space_group": "Ibam", "property": "electric field gradients and quadrupole couplings", "method": {"name": "r²SCAN", "program": "dft", "known_error": "In our tests on 74 crystals, 83 quadrupole couplings of various elements lay typically 10% from the measured ones, and within 25% four times in five, though small ones can be far off."}, "notes": ["The gradients are for atoms at rest. Vzz is the tensor's principal value of largest size. A coupling is the size of eQVzz/h, for the isotope's tabulated quadrupole moment Q (Stone, IAEA, INDC(NDS)-0833, 2021). A site's number counts its element's sites in the structure's order."], "caution": "Some of these results are doubtful; see the notes after them.", "structure": {"cell": {"a": 7.118, "b": 13.743, "c": 6.068}, "sites": [["Mg", "4a", 0, 0, 0.25], ["Mg", "8g", 0, 0.2328, 0.25], ["Mg", "8j", 0.1607, 0.4134, 0], ["Al", "8j", 0.2339, 0.6222, 0]], "relaxed_in": "r²SCAN", "starting_structure": "a calculated one, made by putting other elements into a structure from the Materials Project or the Crystallography Open Database and relaxing it with the learned potential PET-OMat"}, "values": {"sites": {"Mg1": {"Vzz_1e21_V_per_m2": 0.36, "asymmetry": 0.32, "isotope": "25Mg", "quadrupole_coupling_size_MHz": 1.75, "highest_NQR_line_MHz": 0.516}, "Mg2": {"Vzz_1e21_V_per_m2": 0.69, "asymmetry": 0.73, "isotope": "25Mg", "quadrupole_coupling_size_MHz": 3.32, "highest_NQR_line_MHz": 0.918}, "Mg3": {"Vzz_1e21_V_per_m2": -0.87, "asymmetry": 0.07, "isotope": "25Mg", "quadrupole_coupling_size_MHz": 4.2, "highest_NQR_line_MHz": 1.26}, "Al": {"Vzz_1e21_V_per_m2": -0.54, "asymmetry": 0.07, "Vzz_axis": "towards a neighbouring Mg", "isotope": "27Al", "quadrupole_coupling_size_MHz": 1.9, "highest_NQR_line_MHz": 0.569}}}, "ground_state": {"method": "r²SCAN", "program": "dft", "energy_above_hull_meV_per_atom": 33, "magnetic_order": "none"}, "notes_on_the_results": {"notes": ["At Al, a coarser mesh of k-points changes the gradient by 7%.", "Among the atoms of Al, Vzz lies along 2 different directions.", "By Löwdin's projections, Al's p orbital along the axis of Vzz holds 1.27 electrons, and the two across it 1.24 each on average. These counts move charge from anions to cations, so they compare only between sites with like neighbours, and to about 0.03 electron. In our tests an imbalance of under 0.2 electron followed the gradient poorly.", "At Mg1, Mg2 and Mg3, a coarser mesh of k-points may change the gradient by up to a quarter, or by 0.04 × 10²¹ V/m² where it is small."]}, "run_times": {"this_property": ["r²SCAN single point with electric field gradients, 2 runs (14 atoms): 10 s (320 k-points) and 12 s (768 k-points) on 16 vCPUs (AMD EPYC).", "r²SCAN single point (14 atoms, 320 k-points): 12 s on 16 vCPUs (AMD EPYC).", "Together these used 9.1 vCPU-minutes."]}}